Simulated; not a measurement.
{"formula": "Rb2MnInBr6", "space_group": "Fm-3m", "property": "magnetic ground state among collinear orders", "method": {"name": "r²SCAN+U+rVV10 (U = 1.7 eV on Mn)", "program": "dft", "known_error": "On oxides and halides with a U in our tests, it told rightly whether a magnet has a net moment or is an antiferromagnet in 158 of 184, missed measured ordered moments by 0.3 μB on average, and gave an order to 10 of 11 that really have none. Its competing phases and elements may have used any of our builds. Put on one zero, their energies agreed within 0.13 meV per atom in nine of ten, but about one magnetic run in fifty ended in another state."}, "notes": ["The moments are spins alone, and a site's is that within a sphere whose radius is about 0.4 of its atom's shortest bond."], "caution": "Some of these results are doubtful; see the notes after them.", "structure": {"cell": {"a": 10.948}, "sites": [["Rb", "8c", 0.25, 0.25, 0.25], ["Mn", "4a", 0, 0, 0], ["In", "4b", 0.5, 0.5, 0.5], ["Br", "24e", 0.2422, 0, 0]], "relaxed_in": "r²SCAN+U+rVV10 (U = 1.7 eV on Mn)", "starting_structure": "a calculated one from the Open Quantum Materials Database"}, "values": {"magnetic_order": "antiferromagnetic", "kind_of_order_is_decided_in_this_method": true, "net_moment_μB_per_formula_unit": 0.0, "site_moments_μB": {"Mn": [4.44, -4.44], "In": [0.16, -0.16, 0.0]}, "list_of_orders": [{"order": "parallel spins", "energy_meV_per_magnetic_atom": 0}, {"order": "the ground state's order (spins opposed in 1/4 of the Mn–Mn pairs at 7.73 Å)", "energy_meV_per_magnetic_atom": 8.4}, {"order": "spins opposed in 2/3 of the Mn–Mn pairs at 7.73 Å", "energy_meV_per_magnetic_atom": 18.0}, {"order": "spins opposed in half of the Mn–Mn pairs at 7.73 Å", "energy_meV_per_magnetic_atom": 39}]}, "ground_state": {"method": "r²SCAN+U+rVV10", "program": "dft", "energy_above_hull_meV_per_atom": 73}, "notes_on_the_results": {"notes": ["By their coarse meshes of k-points, the list's energies can be several meV off.", "Spins are opposed in 1/4 of the Mn–Mn pairs at 7.74 Å and in half at 10.95 Å. The spins form (111) layers 6.3 Å apart, two up and two down. With its spins parallel, the net moment is 4.57 μB per formula unit, which counts the spin outside the spheres too.", "This is the lowest state found from eight collinear starts. The list's distances and energies, per Mn, are from rougher runs with fewer k-points, on the structure to which parallel spins first relaxed. With the two compared states relaxed and with the full k-points, this state lies 16.5 meV per Mn below parallel spins.", "Parallel spins gain 13.5 meV per Mn on leaving the crystal's symmetry, under which the electrons share a degenerate level's orbitals equally. That comes from filling some of those orbitals rather than others, together with the distortion, and mostly from the filling if the atoms hardly move. The comparison of the orders allows for it.", "In its magnetic order, a distortion strains the crystal by up to 0.4% and shifts atoms by up to 0.09 Å, which is averaged out in the structure that is given. Before that averaging, Mn has 6 Br (3 at 2.60 and 3 at 2.70 Å).", "The electrons with a U may settle in several states, and this is the lowest that a search found in this cell.", "The crystal comes out as a metal with its U, which suits insulators: a U favours moments, and an order of charges or orbitals that would open a gap can be missed."]}}